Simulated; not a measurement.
{"formula": "Rb3(B12H12)Cl", "space_group": "R-3m", "property": "Bader charges", "method": {"name": "r²SCAN, with Bader's analysis of the density", "program": "our DFT code", "known_error": "In our tests on over 100 crystals, our DFT code's and VASP's mean charges of an element differed by 0.01 e in the median, and by about 0.3 e at most, in perchlorates, where our DFT code's match a calculation with all the electrons."}, "notes": ["A Bader charge is not an oxidation state: in a salt it's usually smaller, and in an alloy it also counts how the atoms share the space.", "Our own script averages the atoms' charges, and gives any maximum of the density on a bond between two like atoms of a non-metal or metalloid to those atoms.", "The remaining notes are on the crystal's structure and ground state.", "The gap in r²SCAN is typically 20 to 30% too narrow, by our tests."], "values": {"mean_charges_e": {"Rb": 0.88, "B": 0.5, "H": -0.65, "Cl": -0.86}, "mean_basin_volumes_Å3": {"Rb": 28.2, "B": 6.6, "H": 10.6, "Cl": 39.1}}, "structure": {"cell": {"a": 10.07, "c": 11.329}, "sites": [["Rb", "9d", 0.5, 0, 0.5], ["B", "18h", 0.0586, 0.9414, 0.3817], ["B", "18h", 0.095, 0.905, 0.5282], ["H", "18h", 0.1, 0.9, 0.2979], ["H", "18h", 0.1623, 0.8377, 0.5498], ["Cl", "3a", 0, 0, 0]], "relaxed_in": "r²SCAN", "starting_structure": "a calculated one from the Materials Project"}, "ground_state": {"method": "r²SCAN", "program": "our DFT code", "energy_above_hull_meV_per_atom": 0, "magnetic_order": "none"}, "run_times": {"this_property": ["Our DFT code, r²SCAN single point with Bader charges (28 atoms, 128 k-points): 25 s on 4 vCPUs (AMD EPYC)."]}}